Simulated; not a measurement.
{"subject": "Diffusion of C along the Σ3 (112)[1-10] symmetric tilt boundary of Nb (bcc)", "series": ["Solutes and the host's own atoms diffusing along the Σ3 (112)[1-10] symmetric tilt boundary of Nb (bcc), in which the moving element changes", "Diffusion of C along grain boundaries of Nb (bcc), in which the boundary changes", "Diffusion of C along the Σ3 (112)[1-10] symmetric tilt boundary of metals, in which the host changes"], "method": "Plane-wave PAW r²SCAN, at a cutoff of 390 eV, with no spin–orbit coupling, zero-point energy, tunnelling or entropy. The periodic cell has 120 sites and one defect, 9.3 Å from its images. Its size is fixed, as are the atoms at its second boundary, 13.5 Å away. The perfect crystal's cell has 128 sites, and meshes that are about as dense. A learned potential proposed the defect's forms and the hops between them, some of several atoms at once, within about 4.5 Å of the boundary. An optimiser of ours then relaxed on r²SCAN's forces the forms that might be lowest, and the forms and saddles of the lowest routes, aiming at 0.03 eV/Å, on 5 k-points and with a Gaussian smearing of 0.25 eV. Those runs had no spin. Hops in which atoms pass from site to site in a ring round the cell were left out. Each relaxed hop was traced from end to end, in steps that move no atom by more than about 1 Å, so a short one may have no points but its ends and its top. No frequencies were calculated. Each energy is a single point on 25 k-points, with a search for lower electronic states, extrapolated from a smearing of 0.15 eV. There the program solves a few k-points and interpolates to the rest, and the search's trials take a coarser mesh. The other methods are such single points on r²SCAN's deciding structures, on 25 k-points, scaled to their own volume of Nb: PBEsol (390 eV, lengths × 0.99) and RPBE (390 eV, lengths × 1.0079). Lengths, charges and moments are r²SCAN's. A route is a chain of hops that carries C on without end, at least partly along the named direction, and its migration barrier is its highest point over that defect's lowest form. Each activation energy counts from the lowest state in its own cell, so where the boundary binds the mover it can have a higher one than the crystal and still carry more. An activation energy adds the cost of forming that defect from the lowest state of C in the same cell, with the host's atoms taken from or given to the perfect crystal. C was made to travel only as an interstitial.", "known_errors": "In random cases without a gap, a second search, twice as hard and on another potential, changed the easiest direction's value by 0.03 eV on average (2% of the mean value), and by over 0.1 eV in 4 of 32, and the other direction's by 0.02 eV on average (1% of the mean value), and by over 0.1 eV in 3 of 32. In tests, mostly of metals' grain boundaries, a new search in a cell of about twice the area changed the easiest direction's value by 0.15 eV on average (8% of the mean value), and by over 0.1 eV in 7 of 12, and the other direction's by 0.13 eV on average (6% of the mean value), and by over 0.1 eV in 3 of 11. One ordered boundary or interface at 0 K isn't a real one, which is more disordered and has many routes.", "lab_check": "This sort missed its lab check, of activation energies in metals. Differences between guests in one metal were off by 0.41 eV, or 148% of their measured size. Differences between metals' self-diffusion were off by 0.50 eV, or 54% of their measured size. Most guests' measurements are of the triple product, which includes segregation, and were compared with the route's top over the guest in the perfect crystal. The median of three of our higher-energy boundaries stood for a polycrystal. Each was taken in its easiest direction, though a real polycrystal needs the harder ones too.", "clean_boundary": {"method": "r²SCAN", "crystal": "bcc", "sigma": 3, "disorientation_deg": 60.0, "energy_J_m2": 0.239, "excess_volume_A": 0.03, "work_of_separation_J_m2": 4.81, "roomiest_hole_radius_A": 1.9, "roomiest_hole_radius_in_the_bulk_A": 1.85, "repeat_in_coincidence_cells": 1, "found_by": "A search of 4,471 trials on interatomic potentials, ranked by the learned PET-MAD, varied the grains' slide, the boundary's number of atoms and its repeat, at the crystal's composition. r²SCAN relaxed the lowest candidates, and this is the lowest of those that ended soundly, or the simplest that ties with it."}, "doubts": ["Some of these results are doubtful; see the notes after them."], "in_the_perfect_crystal": [{"defect": "C on a site", "searched": {"PET-MAD": {"starts": 5, "forms": 1}, "r²SCAN": {"forms": 1}}, "forms": [{"form": "A", "C": {"neighbours_A": {"Nb": [2.15, 2.15, 2.15, 2.15, 2.2]}, "next_atom_beyond_those_A": 3.69, "Voronoi_volume_A3": 14.0, "from_the_nearest_Nb_site_A": 1.56, "Bader_charge_e": -1.69}, "over_the_lowest_form_eV": {"r²SCAN": 0.0}}], "lowest_form_over_the_lowest_state_of_C_here_eV": {"r²SCAN": 2.86, "PBEsol": 2.82, "RPBE": 2.65}}, {"defect": "C as an interstitial", "searched": {"PET-MAD": {"starts": 18, "forms": 1, "paths": 10}, "r²SCAN": {"forms": 1, "paths": 1}}, "forms": [{"form": "A", "C": {"neighbours_A": {"Nb": [2.07, 2.07, 2.23, 2.23, 2.23, 2.23]}, "next_atom_beyond_those_A": 3.7, "Voronoi_volume_A3": 10.3, "Bader_charge_e": -1.88}, "over_the_lowest_form_eV": {"r²SCAN": 0.0}}], "lowest_form_over_the_lowest_state_of_C_here_eV": {"r²SCAN": 0.0, "PBEsol": 0.0, "RPBE": 0.0}, "main_hops": [{"hop": 1, "between_forms": ["A", "A"], "atoms_that_move_A": [["C", 1.65]], "C_at_the_top": {"neighbours_A": {"Nb": [2.06, 2.06, 2.06, 2.07]}, "next_atom_beyond_those_A": 2.95, "Voronoi_volume_A3": 11.5, "Bader_charge_e": -1.69}, "top_over_its_two_ends_eV": {"r²SCAN": [1.39, 1.39]}, "top_over_the_lowest_form_eV": {"r²SCAN": 1.39}}], "lowest_route_in_any_direction": {"hops_in_a_repeat": 2, "repeat_A": 3.3, "highest_hop": 1, "migration_barrier_eV": {"r²SCAN": 1.39, "PBEsol": 1.44, "RPBE": 1.35}}}], "at_the_boundary": [{"defect": "C on a site", "searched": {"PET-MAD": {"starts": 15, "forms": 3}, "r²SCAN": {"forms": 1}}, "forms": [{"form": "A", "C": {"height_A": 1.94, "neighbours_A": {"Nb": [2.12, 2.14, 2.2, 2.22, 2.25, 2.25]}, "next_atom_beyond_those_A": 3.61, "Voronoi_volume_A3": 10.9, "from_the_nearest_Nb_site_A": 1.3, "Bader_charge_e": -1.85}, "host_atoms_well_off_their_sites": 1, "over_the_lowest_form_eV": {"r²SCAN": 0.0}}], "lowest_form_over_the_lowest_state_of_C_here_eV": {"r²SCAN": 2.74, "PBEsol": 2.77, "RPBE": 2.57}}, {"defect": "C as an interstitial", "searched": {"PET-MAD": {"starts": 56, "forms": 8, "paths": 475}, "r²SCAN": {"forms": 12, "paths": 17, "further_tops_looked_at": 62}}, "forms": [{"form": "A", "C": {"height_A": 0.65, "neighbours_A": {"Nb": [2.08, 2.12, 2.18, 2.18, 2.23, 2.23]}, "next_atom_beyond_those_A": 3.52, "Voronoi_volume_A3": 10.2, "Bader_charge_e": -1.88}, "over_the_lowest_form_eV": {"r²SCAN": 0.0}}, {"form": "B", "C": {"height_A": 0.66, "neighbours_A": {"Nb": [2.11, 2.14, 2.14, 2.15, 2.23, 2.24]}, "next_atom_beyond_those_A": 3.5, "Voronoi_volume_A3": 10.2, "Bader_charge_e": -1.88}, "over_the_lowest_form_eV": {"r²SCAN": 0.16}}, {"form": "C", "C": {"height_A": 1.33, "neighbours_A": {"Nb": [2.07, 2.09, 2.2, 2.22, 2.24, 2.24]}, "next_atom_beyond_those_A": 3.48, "Voronoi_volume_A3": 10.3, "Bader_charge_e": -1.87}, "over_the_lowest_form_eV": {"r²SCAN": 0.27}}, {"form": "D", "C": {"height_A": 2.65, "neighbours_A": {"Nb": [2.08, 2.1, 2.19, 2.22, 2.23, 2.25]}, "next_atom_beyond_those_A": 3.55, "Voronoi_volume_A3": 10.3, "Bader_charge_e": -1.87}, "over_the_lowest_form_eV": {"r²SCAN": 0.42}}, {"form": "E", "C": {"height_A": 2.02, "neighbours_A": {"Nb": [2.04, 2.07, 2.23, 2.23, 2.23, 2.27]}, "next_atom_beyond_those_A": 3.64, "Voronoi_volume_A3": 10.3, "Bader_charge_e": -1.87}, "over_the_lowest_form_eV": {"r²SCAN": 0.63}}], "lowest_form_over_the_lowest_state_of_C_here_eV": {"r²SCAN": 0.0, "PBEsol": 0.0, "RPBE": 0.0}, "main_hops": [{"hop": 1, "between_forms": ["B", "C"], "atoms_that_move_A": [["C", 1.59]], "C_at_the_top": {"height_A": 0.91, "neighbours_A": {"Nb": [2.1, 2.11, 2.13, 2.17]}, "next_atom_beyond_those_A": 2.56, "Voronoi_volume_A3": 11.3, "Bader_charge_e": -1.74}, "top_over_its_two_ends_eV": {"r²SCAN": [1.02, 0.91]}, "top_over_the_lowest_form_eV": {"r²SCAN": 1.18}}, {"hop": 2, "between_forms": ["D", "E"], "atoms_that_move_A": [["C", 1.51]], "C_at_the_top": {"height_A": 2.21, "neighbours_A": {"Nb": [2.1, 2.1, 2.13, 2.14]}, "next_atom_beyond_those_A": 2.6, "Voronoi_volume_A3": 11.3, "Bader_charge_e": -1.73}, "top_over_its_two_ends_eV": {"r²SCAN": [1.16, 0.96]}, "top_over_the_lowest_form_eV": {"r²SCAN": 1.58}}, {"hop": 3, "between_forms": ["C", "D"], "atoms_that_move_A": [["C", 1.84], ["Nb", 0.88]], "C_at_the_top": {"height_A": 2.06, "neighbours_A": {"Nb": [2.06, 2.07, 2.09, 2.11]}, "next_atom_beyond_those_A": 2.7, "Voronoi_volume_A3": 11.4, "Bader_charge_e": -1.69}, "top_over_its_two_ends_eV": {"r²SCAN": [1.55, 1.4]}, "top_over_the_lowest_form_eV": {"r²SCAN": 1.82}}, {"hop": 4, "between_forms": ["D", "C"], "atoms_that_move_A": [["C", 1.84], ["Nb", 0.88]], "C_at_the_top": {"height_A": 2.07, "neighbours_A": {"Nb": [2.06, 2.07, 2.09, 2.11]}, "next_atom_beyond_those_A": 2.7, "Voronoi_volume_A3": 11.4, "Bader_charge_e": -1.69}, "top_over_its_two_ends_eV": {"r²SCAN": [1.4, 1.55]}, "top_over_the_lowest_form_eV": {"r²SCAN": 1.82}}, {"hop": 5, "between_forms": ["C", "E"], "atoms_that_move_A": [["C", 1.62]], "C_at_the_top": {"height_A": 1.69, "neighbours_A": {"Nb": [2.07, 2.08, 2.09, 2.09]}, "next_atom_beyond_those_A": 2.84, "Voronoi_volume_A3": 11.5, "Bader_charge_e": -1.7}, "top_over_its_two_ends_eV": {"r²SCAN": [1.6, 1.24]}, "top_over_the_lowest_form_eV": {"r²SCAN": 1.87}}], "lowest_route_along_[1-10]": {"highest_hop": 3, "migration_barrier_eV": {"r²SCAN": 1.82, "PBEsol": 1.87, "RPBE": 1.77}}, "lowest_route_along_[11-1]": {"highest_hop": 5, "migration_barrier_eV": {"r²SCAN": 1.87, "PBEsol": 1.94, "RPBE": 1.82}}}], "result": {"in the perfect crystal": {"carried_in_r²SCAN_by": "C as an interstitial", "activation_energy_eV": {"r²SCAN": 1.39, "PBEsol": 1.44, "RPBE": 1.35}}, "along [1-10]": {"carried_in_r²SCAN_by": "C as an interstitial", "activation_energy_eV": {"r²SCAN": 1.82, "PBEsol": 1.87, "RPBE": 1.77}}, "along [11-1]": {"carried_in_r²SCAN_by": "C as an interstitial", "activation_energy_eV": {"r²SCAN": 1.87, "PBEsol": 1.94, "RPBE": 1.82}}, "segregation_energy_eV_negative_if_bound": {"r²SCAN": -0.37, "PBEsol": -0.44, "RPBE": -0.39}, "easiest_top_over_the_lowest_state_in_the_perfect_crystal_eV": {"r²SCAN": 1.45, "PBEsol": 1.43, "RPBE": 1.38}, "easiest_direction_less_the_perfect_crystal_eV": {"r²SCAN": 0.43, "PBEsol": 0.43, "RPBE": 0.43}, "agreement": "The methods agree on the sign. In r²SCAN, PBEsol and RPBE the activation energy is higher along the boundary. They span 0.00 eV, or 0% of the largest.", "with_the_segregation_energy_counted": {"about": "That difference plus the segregation energy is the change in the activation energy of the flux of C, while it's dilute and in equilibrium with the perfect crystal. A strongly bound one soon fills its sites, and then gains less.", "easiest_direction_less_the_perfect_crystal_eV": {"r²SCAN": 0.06, "PBEsol": -0.01, "RPBE": 0.04}, "agreement": "In r²SCAN that flux has a higher activation energy along the boundary. In PBEsol and RPBE the difference is within 0.05 eV of zero. They span 0.07 eV, or 117% of the largest."}, "log10_rates": {"about": "The common logarithm of (kT/h) exp(−E/kT), per second, with that activation energy as E. The prefactor is assumed, and entropies and correlation are left out, so it may be off by a few powers of ten.", "at_100_C": {"easiest direction": {"r²SCAN": -11.7, "PBEsol": -12.4, "RPBE": -11.0, "spread": 1.4}, "perfect crystal": {"r²SCAN": -5.9, "PBEsol": -6.6, "RPBE": -5.3, "spread": 1.3}}, "at_400_C": {"easiest direction": {"r²SCAN": -0.5, "PBEsol": -0.9, "RPBE": -0.1, "spread": 0.8}, "perfect crystal": {"r²SCAN": 2.7, "PBEsol": 2.4, "RPBE": 3.0, "spread": 0.6}}}}, "structures": {"of": "C as an interstitial, at the boundary, relaxed in r²SCAN", "cell_A": [[9.3435, 0.0, 0.0], [4.6718, 8.5826, 0.0], [0.0, 0.0, 27.026]], "boundary_at_z_A": 13.51, "symbols": "Nb Nb Nb Nb Nb Nb Nb Nb Nb Nb Nb Nb Nb Nb Nb Nb Nb Nb Nb Nb Nb Nb Nb Nb Nb Nb Nb Nb Nb Nb Nb Nb Nb Nb Nb Nb Nb Nb Nb Nb Nb Nb Nb Nb Nb Nb Nb Nb Nb Nb Nb Nb Nb Nb Nb Nb Nb Nb Nb Nb Nb Nb Nb Nb Nb Nb Nb Nb Nb Nb Nb Nb Nb Nb Nb Nb Nb Nb Nb Nb Nb Nb Nb Nb Nb Nb Nb Nb Nb Nb Nb Nb Nb Nb Nb Nb Nb Nb Nb Nb Nb Nb Nb Nb Nb Nb Nb Nb Nb Nb Nb Nb Nb Nb Nb Nb Nb Nb Nb Nb C", "lowest_form_A": [[0.0, 2.06, 0.68], [2.34, 0.63, 26.34], [4.67, 2.06, 0.68], [7.01, 0.63, 26.34], [4.67, 4.92, 0.68], [7.01, 3.49, 26.34], [4.67, 7.78, 0.68], [7.01, 6.35, 26.34], [9.34, 4.92, 0.68], [11.68, 3.49, 26.34], [9.34, 7.78, 0.68], [11.68, 6.35, 26.34], [2.33, 1.23, 2.05], [-0.0, 0.28, 3.37], [2.33, 2.17, 4.71], [-0.01, 1.2, 6.06], [2.31, 0.27, 7.4], [-0.02, 2.15, 8.77], [2.27, 1.22, 10.08], [-0.03, 0.22, 11.43], [2.31, 2.23, 12.83], [-0.03, 0.71, 14.17], [2.31, 1.58, 15.59], [-0.02, 2.5, 16.91], [2.32, 0.65, 18.27], [-0.02, 1.61, 19.6], [2.32, 2.58, 20.96], [-0.01, 0.7, 22.3], [2.33, 1.68, 23.65], [0.0, 2.64, 24.97], [7.01, 1.23, 2.05], [4.67, 0.29, 3.37], [7.0, 2.17, 4.71], [4.66, 1.22, 6.04], [7.0, 0.27, 7.4], [4.65, 2.21, 8.71], [7.02, 1.22, 10.08], [4.65, 0.44, 11.18], [6.98, 2.23, 12.83], [4.64, 0.83, 14.23], [6.98, 1.58, 15.59], [4.65, 2.55, 16.92], [6.98, 0.65, 18.27], [4.66, 1.62, 19.62], [7.0, 2.58, 20.96], [4.67, 0.7, 22.31], [7.01, 1.68, 23.65], [4.67, 2.64, 24.97], [7.01, 4.09, 2.06], [4.67, 3.15, 3.37], [7.0, 5.03, 4.72], [4.66, 4.07, 6.07], [7.0, 3.14, 7.41], [4.65, 5.04, 8.79], [7.01, 4.07, 10.13], [4.65, 3.2, 11.44], [7.01, 5.06, 12.86], [4.64, 3.71, 14.21], [6.99, 4.43, 15.62], [4.65, 5.4, 16.95], [6.98, 3.5, 18.27], [4.66, 4.47, 19.63], [7.0, 5.45, 20.97], [4.67, 3.56, 22.31], [7.01, 4.54, 23.65], [4.67, 5.5, 24.97], [7.01, 6.94, 2.06], [4.67, 6.0, 3.38], [7.0, 7.9, 4.72], [4.66, 6.92, 6.07], [6.99, 5.98, 7.42], [4.65, 7.86, 8.77], [6.99, 6.91, 10.1], [4.65, 5.98, 11.47], [7.09, 7.92, 12.81], [4.64, 6.49, 14.21], [6.96, 7.3, 15.62], [4.65, 8.24, 16.92], [6.98, 6.38, 18.3], [4.66, 7.34, 19.62], [6.99, 8.31, 20.98], [4.66, 6.42, 22.31], [7.0, 7.4, 23.66], [4.67, 8.36, 24.97], [11.68, 4.09, 2.06], [9.34, 3.15, 3.38], [11.68, 5.03, 4.72], [9.33, 4.07, 6.07], [11.66, 3.14, 7.41], [9.33, 5.01, 8.74], [11.63, 4.07, 10.13], [9.32, 3.08, 11.47], [11.63, 5.06, 12.86], [9.32, 3.51, 14.24], [11.65, 4.43, 15.62], [9.32, 5.36, 17.0], [11.67, 3.5, 18.27], [9.33, 4.48, 19.61], [11.67, 5.45, 20.97], [9.34, 3.56, 22.3], [11.68, 4.54, 23.65], [9.34, 5.5, 24.97], [11.68, 6.94, 2.06], [9.34, 6.01, 3.38], [11.68, 7.89, 4.72], [9.34, 6.94, 6.06], [11.67, 5.98, 7.42], [9.32, 7.88, 8.67], [11.65, 6.91, 10.1], [9.32, 6.04, 11.47], [11.54, 7.92, 12.82], [9.32, 6.36, 14.44], [11.67, 7.3, 15.62], [9.32, 8.29, 16.93], [11.67, 6.38, 18.3], [9.33, 7.35, 19.63], [11.67, 8.31, 20.98], [9.34, 6.42, 22.31], [11.68, 7.4, 23.66], [9.34, 8.36, 24.97], [9.32, 7.72, 12.86]], "top_of_the_easiest_route_A": [[0.0, 2.06, 0.68], [2.34, 0.63, 26.34], [4.67, 2.06, 0.68], [7.01, 0.63, 26.34], [4.67, 4.92, 0.68], [7.01, 3.49, 26.34], [4.67, 7.78, 0.68], [7.01, 6.35, 26.34], [9.34, 4.92, 0.68], [11.68, 3.49, 26.34], [9.34, 7.78, 0.68], [11.68, 6.35, 26.34], [2.34, 1.23, 2.06], [0.01, 0.3, 3.38], [2.34, 2.19, 4.72], [0.0, 1.24, 6.07], [2.35, 0.29, 7.42], [0.0, 2.19, 8.75], [2.36, 1.22, 10.1], [0.0, 0.28, 11.4], [2.34, 2.28, 12.79], [0.04, 0.82, 14.14], [2.26, 1.65, 15.59], [-0.0, 2.58, 16.92], [2.27, 0.64, 18.3], [-0.04, 1.62, 19.62], [2.3, 2.58, 20.99], [-0.02, 0.69, 22.32], [2.32, 1.68, 23.66], [-0.0, 2.64, 24.97], [7.01, 1.23, 2.06], [4.68, 0.3, 3.38], [7.01, 2.19, 4.72], [4.68, 1.23, 6.06], [7.01, 0.29, 7.42], [4.68, 2.2, 8.76], [7.01, 1.24, 10.11], [4.69, 0.3, 11.47], [7.03, 2.32, 12.8], [4.7, 1.02, 14.25], [7.14, 1.59, 15.62], [4.48, 2.46, 17.07], [6.99, 0.66, 18.3], [4.63, 1.59, 19.72], [7.0, 2.58, 20.97], [4.65, 0.69, 22.32], [7.0, 1.68, 23.66], [4.67, 2.63, 24.97], [7.01, 4.09, 2.06], [4.68, 3.16, 3.38], [7.01, 5.05, 4.72], [4.68, 4.09, 6.06], [7.01, 3.15, 7.41], [4.68, 5.06, 8.74], [7.01, 4.1, 10.1], [4.67, 3.16, 11.41], [7.02, 5.22, 12.77], [4.54, 3.93, 14.06], [7.17, 4.64, 15.48], [4.68, 5.36, 16.86], [7.0, 3.52, 18.24], [4.65, 4.45, 19.59], [6.99, 5.42, 20.95], [4.66, 3.56, 22.31], [7.0, 4.54, 23.65], [4.67, 5.49, 24.97], [7.01, 6.95, 2.06], [4.68, 6.02, 3.38], [7.02, 7.91, 4.72], [4.68, 6.96, 6.06], [7.02, 6.01, 7.41], [4.68, 7.92, 8.75], [7.03, 6.95, 10.1], [4.66, 6.03, 11.39], [7.06, 8.05, 12.81], [4.68, 6.65, 14.15], [7.02, 7.44, 15.57], [4.65, 8.25, 16.91], [6.97, 6.36, 18.23], [4.65, 7.32, 19.59], [6.96, 8.28, 20.97], [4.66, 6.41, 22.29], [7.0, 7.39, 23.64], [4.67, 8.35, 24.97], [11.68, 4.09, 2.06], [9.35, 3.16, 3.38], [11.69, 5.05, 4.72], [9.35, 4.09, 6.06], [11.68, 3.15, 7.41], [9.35, 5.06, 8.75], [11.68, 4.08, 10.09], [9.35, 3.13, 11.4], [11.64, 5.2, 12.77], [9.38, 3.71, 14.14], [11.62, 4.54, 15.58], [9.38, 5.51, 16.93], [11.57, 3.55, 18.32], [9.32, 4.5, 19.61], [11.67, 5.45, 20.97], [9.33, 3.56, 22.32], [11.68, 4.55, 23.66], [9.34, 5.5, 24.97], [11.68, 6.95, 2.06], [9.35, 6.02, 3.37], [11.69, 7.91, 4.72], [9.35, 6.95, 6.05], [11.68, 6.01, 7.4], [9.36, 7.92, 8.75], [11.68, 6.96, 10.09], [9.36, 6.01, 11.42], [11.67, 8.06, 12.82], [9.37, 6.66, 14.17], [11.68, 7.35, 15.58], [9.32, 8.29, 16.94], [11.68, 6.4, 18.27], [9.31, 7.35, 19.63], [11.68, 8.3, 20.97], [9.33, 6.42, 22.31], [11.68, 7.4, 23.65], [9.34, 8.36, 24.97], [5.72, 3.14, 15.57]]}, "notes_on_the_results": {"doubts": ["For C on a site, at the boundary: in its lowest form the two sides have sheared by 0.5 Å, which one defect couldn't do to a wide boundary, so its energy depends on the cell's coverage."]}, "run_times": ["search for forms and paths on the learned potential PET-MAD, 24 runs (120 to 129 atoms): 3 to 1,605 s each on 8 vCPUs (AMD EPYC, Intel Xeon).", "search for forms and paths on the learned potential PET-MAD (121 atoms): 623 s on 16 vCPUs (Intel Xeon).", "force constants on the learned potential PET-MAD, from which DFT's optimiser starts, 16 runs (120 to 121 atoms): 28 to 115 s each on 8 vCPUs (AMD EPYC, Intel Xeon).", "r²SCAN relaxations of forms, paths and saddles in the DFT code, 19 runs (120 to 121 atoms): 15 to 252 s each on one H100.", "r²SCAN single point, with a search for lower electronic states, in the DFT code, 12 runs (120 to 121 atoms): 34 to 42 s each on one H100.", "PBEsol stresses of the perfect crystal, for its lattice, in the DFT code (1 atoms): 9 s on 16 vCPUs (AMD EPYC).", "PBEsol single point, with a search for lower electronic states, in the DFT code, 6 runs (120 to 121 atoms): 19 to 27 s each on one H100.", "RPBE stresses of the perfect crystal, for its lattice, in the DFT code (1 atoms): 7 s on 16 vCPUs (AMD EPYC).", "RPBE single point, with a search for lower electronic states, in the DFT code, 6 runs (120 to 121 atoms): 20 to 24 s each on one H100.", "r²SCAN relaxations of forms, paths and saddles in the DFT code, 3 runs (128 to 129 atoms): 182 to 298 s each on 8 vCPUs (AMD EPYC).", "r²SCAN single point, with a search for lower electronic states, in the DFT code, 4 runs (128 to 129 atoms): 29 to 34 s each on one H200.", "PBEsol single point, with a search for lower electronic states, in the DFT code, 2 runs (128 atoms): 14 to 16 s each on one H200.", "RPBE single point, with a search for lower electronic states, in the DFT code, 2 runs (128 atoms): 17 to 22 s each on one H200.", "PBEsol single point, with a search for lower electronic states, in the DFT code, 2 runs (129 atoms): 184 to 260 s each on 16 vCPUs (AMD EPYC).", "RPBE single point, with a search for lower electronic states, in the DFT code, 2 runs (129 atoms): 287 to 301 s each on 16 vCPUs (AMD EPYC)."]}